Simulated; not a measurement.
{"formula": "SrSO4", "space_group": "I4_1/a", "property": "elastic stiffness", "method": {"name": "r²SCAN, from the stresses under strains of about 1% with the atoms relaxed, at 0 K", "program": "dft", "known_error": "In our tests of r²SCAN on semiconductors and insulators without moments, the bulk modulus was typically 6% from the measured one (167 crystals), and the shear modulus 4%, mostly too high (57)."}, "notes": ["The constants are the independent ones, in Voigt's notation, with x along a and y in the plane of a and b.", "The first three moduli are a polycrystal's, as Hill's means of Reuss's and Voigt's bounds, and they give the sound speeds and the Debye temperature. The hydrostatic bulk modulus is a single crystal's, in the limit of zero pressure. The minimum conductivity is Cahill's estimate of what vibrations alone would carry in the same solid fully disordered, at high temperature, and isn't the crystal's.", "An elastically stable crystal can still have unstable vibrations.", "The remaining notes are on the crystal's structure and ground state.", "The gap in r²SCAN is typically 20 to 30% too narrow, by our tests."], "values": {"bulk_modulus_GPa": 81.6, "shear_modulus_GPa": 30.7, "young_modulus_GPa": 81.8, "poisson_ratio": 0.33, "elastically_stable": true, "elastic_constants_GPa": {"C11": 147, "C12": 57.8, "C13": 53.6, "C33": 116, "C44": 32.5, "C66": 28.2, "C16": -23.1}, "density_g_per_cm3": 3.98, "hydrostatic_bulk_modulus_GPa": 81.0, "bulk_modulus_bounds_GPa": [81.0, 82.3], "shear_modulus_bounds_GPa": [26.4, 35.0], "universal_anisotropy_index": 1.6, "bulk_over_shear_modulus": 2.66, "young_moduli_along_x_y_z_GPa": [77.2, 77.2, 88.3], "linear_compressibilities_along_x_y_z_per_TPa": [3.47, 3.47, 5.39], "longitudinal_sound_speed_km_per_s": 5.55, "transverse_sound_speed_km_per_s": 2.78, "mean_sound_speed_km_per_s": 3.12, "debye_temperature_K": 397, "minimum_lattice_thermal_conductivity_W_per_m_K": 1.1}, "measured": ["Measured on SrSO4 (celestite, Pnma): Poisson's ratio 0.38 (isotropic polycrystal average).", "Measured on SrSO4 (celestite, Pnma): Poisson's ratio 0.38.", "Measured on SrSO4 (celestite, Pnma): bulk modulus 81.9 GPa.", "Measured on SrSO4 (celestine, Pnma): bulk modulus 81.9 GPa (adiabatic).", "Measured on SrSO4 (celestite, Pnma): bulk modulus 82.5 GPa (isotropic polycrystal average).", "Measured on SrSO4 (Pnma): density 3.96 g/cm³ (288 to 298 K).", "Measured on SrSO4 (celestite, Pnma): density 3.97 g/cm³ (specific gravity).", "Measured on SrSO4 (celestite, Pnma): density 3.97 g/cm³ (given as specific gravity).", "Measured on SrSO4 (celestite, Pnma): longitudinal speed of sound 5.28 km/s (isotropic polycrystalline average).", "Measured on SrSO4 (celestite, Pnma): longitudinal speed of sound 5.02 km/s (isotropic polycrystal average).", "Measured on SrSO4 (celestite, Pnma): longitudinal speed of sound 5280 m/s, or 5.28 km/s.", "Measured on SrSO4 (celestite, Pnma): shear modulus 21.4 GPa.", "Measured on SrSO4 (celestite, Pnma): shear modulus 21.4 GPa (isotropic polycrystalline average).", "Measured on SrSO4 (celestite, Pnma): transverse speed of sound 2.33 km/s.", "Measured on SrSO4 (celestite, Pnma): transverse speed of sound 2.33 km/s (isotropic polycrystalline average)."], "structure": {"origin_choice": 2, "cell": {"a": 5.018, "c": 12.175}, "sites": [["Sr", "4a", 0, 0.25, 0.125], ["S", "4b", 0, 0.25, 0.625], ["O", "16f", 0.0851, 0.0211, 0.6933]], "relaxed_in": "r²SCAN", "starting_structure": "a calculated one from the Open Quantum Materials Database"}, "ground_state": {"method": "r²SCAN", "program": "dft", "energy_above_hull_meV_per_atom": 37, "magnetic_order": "none"}, "notes_on_the_results": {"notes": ["The remaining notes are on the crystal's structure and ground state.", "The crystal lies 37 meV per atom above another structure of this formula, one built by analogy with a form of SrSeO₄, in space group P2_1/c.", "Another structure of this formula, a measured one (COD 9004483) in space group Pnma, lies 34 meV per atom below the crystal."]}, "run_times": {"this_property": ["r²SCAN relaxation in a fixed cell for the elastic constants, 4 runs (12 atoms, 128 k-points): from 18 s to 32 s (both of those: 5 steps) on 16 vCPUs (Intel Xeon), summing to 92 s.", "r²SCAN relaxation in a fixed cell for the elastic constants (12 atoms, 128 k-points, 2 steps): 13 s on 4 vCPUs (Intel Xeon).", "Together these used 25 vCPU-minutes."]}}